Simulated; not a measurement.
{"formula": "Tl3CuMn2Cl8", "space_group": "P-3m1", "property": "magnetic ground state among collinear orders", "method": {"name": "r²SCAN+U+rVV10 (U = 1.7 eV on Mn)", "program": "dft", "known_error": "On oxides and halides with a U in our tests, it told rightly whether a magnet has a net moment or is an antiferromagnet in 158 of 184, missed measured ordered moments by 0.3 μB on average, and gave an order to 10 of 11 that really have none. Its competing phases and elements may have used any of our builds. Put on one zero, their energies agreed within 0.13 meV per atom in nine of ten, but about one magnetic run in fifty ended in another state."}, "notes": ["The moments are spins alone, and a site's is that within a sphere whose radius is about 0.4 of its atom's shortest bond.", "A label such as Cl1 counts that element's sites, in the structure's order.", "The values with spin–orbit coupling rest on a further run, with no atom moved and the spins started along c. All the others leave it out.", "r²SCAN binds monovalent Cu in halides too weakly against divalent Cu and the metal, by 0.3 to 0.5 eV for each Cu atom in our tests against measurement. So it makes the real CuCl, CuBr and CuI unstable, and halides with less Cu too stable.", "In our tests on five chlorides and bromides, the gap in r²SCAN with a U was up to 1.5 eV too narrow.", "With spin–orbit coupling a gap in r²SCAN+U+rVV10 is usually too narrow, so it needn't be nearer the real one than the gap without."], "caution": "Some of these results are doubtful; see the notes after them.", "values": {"magnetic_order": "antiferromagnetic", "kind_of_order_is_decided_in_this_method": true, "net_moment_μB_per_formula_unit": 0.0, "site_moments_μB": {"Mn": [4.26, -4.26], "Cl1": [0.03, -0.03], "Cl2": [0.03, -0.03]}, "with_spin_orbit": {"sizes_of_spin_moments_μB": {"Mn": 4.26}}, "without_it_on_the_same_k_points": {"sizes_of_spin_moments_μB": {"Mn": 4.26}}, "list_of_orders": [{"order": "the ground state's order (spins opposed in 2/3 of the Mn–Mn pairs at 5.39 Å and 2/3 at 6.70 Å)", "energy_meV_per_magnetic_atom": -3.0}, {"order": "spins opposed in 1/3 of the Mn–Mn pairs at 5.39 Å and 2/3 at 6.70 Å", "energy_meV_per_magnetic_atom": -2.8}, {"order": "spins opposed in 2/3 of the Mn–Mn pairs at 5.39 Å and 1/3 at 6.70 Å", "energy_meV_per_magnetic_atom": -2.3}, {"order": "spins opposed in all of the Mn–Mn pairs at 5.39 Å and all at 6.70 Å", "energy_meV_per_magnetic_atom": -2.2}, {"order": "parallel spins", "energy_meV_per_magnetic_atom": 0}]}, "structure": {"cell": {"a": 6.969, "c": 8.931}, "sites": [["Tl", "1a", 0, 0, 0], ["Tl", "2d", "1/3", "2/3", 0.3903], ["Cu", "1b", 0, 0, 0.5], ["Mn", "2d", "1/3", "2/3", 0.7996], ["Cl", "2d", "1/3", "2/3", 0.0575], ["Cl", "6i", 0.1586, 0.8414, 0.6803]], "relaxed_in": "r²SCAN+U+rVV10 (U = 1.7 eV on Mn)", "starting_structure": "a calculated one from the Alexandria database"}, "ground_state": {"method": "r²SCAN+U+rVV10", "program": "dft", "energy_above_hull_meV_per_atom": 106}, "notes_on_the_results": {"notes": ["By their coarse meshes of k-points, the list's energies can be several meV off.", "Spins are opposed in 2/3 of the Mn–Mn pairs at 5.39 Å and in 2/3 at 6.70 Å. The spins form alternating (102) layers, 3.6 Å apart.", "This is the lowest state found from eight collinear starts. The list's distances and energies, per Mn, are from rougher runs with fewer k-points, on the structure relaxed from parallel spins. With the full k-points, and relaxed only where that promised a gain, this state lies 3.0 meV per Mn below parallel spins. Relaxing this order promised next to no gain, so its structure is the one to which the parallel start relaxed. The list leaves out further states, from −2.1 up.", "The ground state's band edges weren't searched for again with spin–orbit coupling, so its gap with that may be too wide."]}}